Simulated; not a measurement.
{"formula": "La2NBr2F", "space_group": "Ibam", "property": "point defect", "of": {"defect": "O on N's site"}, "method": {"name": "HSE06 supercell at one k-point, with the atoms held where r²SCAN left them after a search in PBEsol, and corrected for its size", "program": "VASP 6.6.1, with our DFT code for the band gap and the permittivities, and pydefect 0.10.1 for the correction"}, "notes": ["Charges from +1 to −1 were calculated, in a supercell of 60 atoms whose images lie 12.0 Å apart. There, at one mean-value k-point, away from Γ, VASP relaxed seven defect structures with PBEsol, and then, with r²SCAN, the best at each charge that the defect held. A relaxation stops, often at its first step in the second functional, once it is predicted to gain under 4 meV more in the first or 8 meV in the second, and that gain is counted. One that runs out of steps may have up to 50 meV left. The size correction (after Kumagai and Oba) uses a static permittivity of 12.2 to 18.1 by axis.", "Only the nearest neighbours are listed, so longer bonds may be left out.", "The remaining notes are on the crystal's structure and ground state.", "The gap of a halide in r²SCAN is typically 25 to 35% too narrow, by our tests."], "caution": "Some of these results are doubtful; see the notes after them.", "structure": {"cell": {"a": 6.016, "b": 14.862, "c": 5.983}, "sites": [["La", "8j", 0.2154, 0.0838, 0], ["N", "4a", 0, 0, 0.25], ["Br", "8j", 0.2323, 0.3193, 0], ["F", "4b", 0.5, 0, 0.25]], "relaxed_in": "r²SCAN", "starting_structure": "a calculated one, made by putting other elements into a structure from the Materials Project or the Crystallography Open Database and relaxing it with the learned potential PET-OMat"}, "values": {"host_band_gap_eV": 3.76, "stable_charges": null, "transition_levels": [{"charges": "+1/0", "above_valence_band_eV": null, "below_conduction_band_eV": null}]}, "ground_state": {"method": "r²SCAN", "program": "our DFT code", "energy_above_hull_meV_per_atom": 0, "magnetic_order": "none"}, "notes_on_the_results": {"notes": ["VASP then ran HSE06 on two of the defect's structures and on the perfect cell, with the atoms held. Those are the states that were stable in r²SCAN or might become so, and the hybrid hasn't tested any other charge. The valence-band top is the perfect cell's highest level, moved by r²SCAN's step from its k-point to the true top, and the gap of 3.8 eV is HSE06's by our DFT code.", "The study in r²SCAN has these doubts. At a charge of 0 the electron settles on La, whose empty 4f levels r²SCAN puts too low, so that charge's energy and levels aren't settled. The hybrid ran only on its structures, so a level beside a charge of 0 isn't settled here either.", "As the Fermi level rises through the gap, the defect's charge seems to go from +1 to 0. (+1/0) isn't settled: at a charge of 0, the study in r²SCAN, with self-interaction taken out, traps its electron, and the hybrid binds it less than that study does, and by under 0.6 eV if at all, on a structure from that study. It isn't known whether the defect can turn negative.", "Counting from the valence-band top, the study from r²SCAN's energies, in the same gap, has (+1/0) at 3.38 eV. That study's energy at a charge of 0 isn't plain r²SCAN's, whose self-interaction tends to spread a carrier. The trapped electron's energy is taken from its orbital, as calculated in the same structure without that carrier. Not all of that study's levels are settled.", "At a charge of +1, it has 4 La at 2.40 Å, where N had 4 La at 2.34 Å.", "With self-interaction taken out, the study in r²SCAN traps an electron 0.38 eV from the conduction-band bottom, at a charge of 0. Methods can differ by half an eV or more on such a carrier, even on one structure.", "Much of the conduction-band bottom lies on La, whose 4f levels r²SCAN misplaces, so the defect's levels are less sure than usual. At a charge of −1 the extra electrons spread widely from each of the search's usual starting structures that settled in PBEsol, whose conduction band lies too low. So two distorted starting structures were relaxed again at a k-point where that band lies 0.28 eV higher. None gave a settled structure with those electrons localised in the gap. A DX centre isn't ruled out.", "These further numbers aren't settled. A state at a charge of 0 isn't counted, since a carrier is bound less than in r²SCAN with its self-interaction taken out. If it is counted, then by HSE06's own states, at +1 and 0, (+1/0) lies 0.54 eV inside the conduction band.", "No starting structure put a second electron into the first one's distortion, so a state with two may lie lower than any here, which would deepen its level or add one.", "HSE06 often makes so wide a gap too narrow, by a few tenths of an eV or, in the widest, by over 2 eV, so levels may lie further from one edge or both than is given, and one just inside the true gap may be missed."], "on_the_method": {"known_error": "Twenty donors' levels were 0.13 eV from measured ones on average, but the eight deeper than 0.1 eV were 0.3 off and the worst 1.2."}}, "run_times": {"this_property": ["Our DFT code, r²SCAN single point (12 atoms, 32 k-points): 9 s on 4 vCPUs (Intel Xeon).", "Our DFT code, HSE06 single point with band energies (12 atoms, 32 k-points, bands at 1 k-point): 82 s on 16 vCPUs (Intel Xeon).", "Our DFT code, r²SCAN single point with band energies (12 atoms, 64 k-points, bands at 4 k-points): 17 s on 4 vCPUs (Intel Xeon).", "Our DFT code, r²SCAN DFPT Γ-point phonons, permittivity and Born charges with their ground state (12 atoms, 32 k-points, further k-points of its own for the field's response): 37 s on 16 vCPUs (Intel Xeon).", "pydefect, finite-size charge corrections, 10 runs: 2 to 3 s each on 4 vCPUs, summing to 26 s.", "Its runs, timed or not, include those on the perfect crystal, and the semilocal search for the defect's structures."]}}